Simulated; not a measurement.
{"formula": "Y5Fe2", "space_group": "C2/c", "property": "relaxed structure and formation energy", "method": {"name": "r²SCAN", "program": "dft", "known_error": "On magnetic metals in our tests, it missed measured formation enthalpies by 0.08 eV per atom and volumes by 2% on average. Its competing phases and elements may have used any of our builds. Put on one zero, their energies agreed within 0.13 meV per atom in nine of ten, but about one magnetic run in fifty ended in another state."}, "notes": ["A learned potential took the relaxation's first steps, and DFT finished it. No distortion of lower symmetry was looked for, except any that an order of spins or orbitals brings, so the crystal may be unstable against one.", "The hull is built from a list of measured and predicted phases of these elements, in the same method. Most of those were relaxed by a learned potential and then loosely by DFT, which in a few left the potential's cell as it was.", "In our tests the cohesive energies of 22 transition metals missed by 0.4 eV per atom on average, and a compound carries its elements' errors in proportion.", "The states at the Fermi level are averaged over about 0.1 eV.", "A label such as Y1 counts that element's sites, in the structure's order.", "The formation energy is relative to hcp Y (ferromagnetic in r²SCAN, unlike the real metal; the moments lower that metal by about 40 meV per Y atom) and ferromagnetic bcc Fe.", "Our list of phases has no other structure of this formula, so none was compared.", "r²SCAN puts the magnetic metals Cr, Fe and Co too low in energy beside many of their compounds, so one that has been made can seem unstable, most of all where that element is among its competing phases. In our tests, the formation energies of CoSb, Co₂P, Zr₂Co, HfCo₂, FeGe, FeSi and Cr₃Si lay about 0.1 to 0.2 eV per atom above measured ones, but those of Pt's alloys with Cr or Fe (CrPt₃, FePt, FePt₃ and Fe₃Pt) lay about as far below.", "r²SCAN can give a metal moments that are too large, or that the real one lacks, and can choose the wrong order."], "caution": "Some of these results are doubtful; see the notes after them.", "structure": {"cell": {"a": 15.924, "b": 6.397, "c": 7.389, "beta": 95.87}, "sites": [["Y", "4e", 0, 0.0872, 0.25], ["Y", "8f", 0.0919, 0.3807, 0.9157], ["Y", "8f", 0.219, 0.0744, 0.3201], ["Fe", "8f", 0.1065, 0.2033, 0.575]], "relaxed_in": "r²SCAN", "before_relaxation": {"source": "a guess, made by putting other elements into another crystal's structure, and relaxing or resizing it with learned potentials", "space_group": "C2/c", "cell": {"a": 15.996, "b": 6.443, "c": 7.241, "beta": 96.01}, "sites": [["Y", "4e", 0, 0.0827, 0.25], ["Y", "8f", 0.0921, 0.3803, 0.9138], ["Y", "8f", 0.2184, 0.0595, 0.3204], ["Fe", "8f", 0.1046, 0.2185, 0.5696]]}}, "values": {"formation_energy_eV_per_atom": 0.158, "energy_above_hull_meV_per_atom": 164, "cohesive_energy_eV_per_atom": 4.12, "band_gap_eV": 0.0, "states_at_fermi_level_per_eV_per_atom": 1.11, "unenhanced_sommerfeld_coefficient_mJ_per_K2_per_mol_of_atoms": 2.62, "density_g_per_cm3": 4.93, "volume_Å3_per_atom": 26.74, "magnetic_order": "antiferromagnetic", "kind_of_order_is_decided_in_this_method": true, "net_moment_μB_per_formula_unit": 0.0, "dimensions_of_bonding": 3, "is_polar": false, "nearest_neighbours_Å": {"Y–Fe": 2.79}, "neighbours": {"Y1": "4 Fe (2 at 2.89 and 2 at 2.91 Å) and 6 Y (2 at 3.47, 2 at 3.50 and 2 at 3.54 Å)", "Y2": "3 Fe (1 at 2.79, 1 at 2.91 and 1 at 3.36 Å, the nearest two 137° apart) and 7 Y at 3.50 to 3.66 Å", "Y3": "3 Fe (1 at 2.85, 1 at 3.00 and 1 at 3.15 Å) and 7 Y at 3.47 to 3.66 Å", "Fe": "8 Y at 2.79 to 3.36 Å"}, "lowest_mixture_of_other_formulas": [{"formula": "Y", "share_of_atoms": 0.64}, {"formula": "Y6Fe23", "space_group": "Fm-3m", "share_of_atoms": 0.36, "formation_energy_eV_per_atom": -0.017, "structure_is_from": "the Materials Project"}], "energy_above_that_mixture_meV_per_atom": 164}, "notes_on_the_results": {"notes": ["Against the structure on which the magnetic orders were first compared, the lowest one's relaxation strains the crystal by up to 3.5% and shifts atoms by up to 0.13 Å."]}, "run_times": {"relaxation_and_ground_state": ["The learned potential PET-OMat, first guess at the structure, which DFT may not use (14 atoms): 9 s on 4 vCPUs (Intel Xeon).", "r²SCAN single point (14 atoms, 36 k-points, spin-polarised): 28 s on 4 vCPUs (AMD EPYC).", "r²SCAN single point, 17 runs: from 11 s (14 atoms, 120 k-points, light settings) to 96 s (28 atoms, 144 k-points, spin-polarised) on 16 vCPUs, summing to 12 min.", "r²SCAN relaxation, 4 runs (spin-polarised): from 19 s (14 atoms, 96 k-points, 2 steps) to 90 s (28 atoms, 48 k-points, 6 steps) on 16 vCPUs (AMD EPYC), summing to 4.0 min.", "r²SCAN single point (14 atoms, 120 k-points, spin-polarised, light settings): 26 s on 16 vCPUs (AMD EPYC).", "r²SCAN single point with band energies (28 atoms, 144 k-points, bands at 124 k-points, spin-polarised): 3.6 min on 16 vCPUs (AMD EPYC).", "Together these used 5.4 vCPU-hours."]}}